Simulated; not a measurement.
{"formula": "Ge7Si9", "space_group": "P1", "property": "band gap", "method": {"name": "HSE06, without phonons or spin–orbit coupling, but for the values that name the coupling", "program": "dft", "known_error": "In our tests on 150 semiconductors to which it gave 1 to 4 eV, HSE06 missed the measured gap by 0.3 eV on average, and was up to about 1 eV too narrow in ionic ones."}, "notes": ["In our tests on 16 gaps under 4 eV, HSE06 with the coupling was 0.2 eV narrower than measured on average, and it can be 1 eV narrower in an ionic crystal.", "Coordinates of k are in the reciprocal axes of the conventional cell."], "structure": {"cell": {"a": 7.827, "b": 7.83, "c": 11.069, "alpha": 89.99, "beta": 89.99, "gamma": 90}, "sites": [["Ge", "1a", 0, 0, 0], ["Ge", "1a", 0.0001, 0.004, 0.4937], ["Ge", "1a", 0.0028, 0.5059, 0.4951], ["Ge", "1a", 0.2485, 1, 0.6246], ["Ge", "1a", 0.2507, 0.2586, 0.7467], ["Ge", "1a", 0.4951, 0.2587, 0.3729], ["Ge", "1a", 0.4982, 0.7546, 0.8748], ["Ge", "1a", 0.4992, 0.0001, 0.4965], ["Ge", "1a", 0.502, 0.2548, 0.8774], ["Ge", "1a", 0.7468, 0.5058, 0.6237], ["Ge", "1a", 0.7507, 0.0039, 0.6263], ["Ge", "1a", 0.7504, 0.5097, 0.1217], ["Ge", "1a", 0.7522, 0.2531, 0.2472], ["Ge", "1a", 0.9972, 0.2586, 0.8746], ["Si", "1a", 0.0008, 0.751, 0.8724], ["Si", "1a", 0.0026, 0.5092, 0.9985], ["Si", "1a", 0.0035, 0.2551, 0.3702], ["Si", "1a", 0.2469, 0.2556, 0.2448], ["Si", "1a", 0.247, 0.751, 0.7492], ["Si", "1a", 0.2487, 0.5059, 0.1231], ["Si", "1a", 0.2503, 0.754, 0.2471], ["Si", "1a", 0.2521, 0.5096, 0.622], ["Si", "1a", 0.2521, 0.0039, 0.1254], ["Si", "1a", 0.4966, 0.5058, 0.0009], ["Si", "1a", 0.4966, 0.5096, 0.4977], ["Si", "1a", 0.499, 0.0035, 0.0024], ["Si", "1a", 0.499, 0.7513, 0.3705], ["Si", "1a", 0.7468, 0.0003, 0.1243], ["Si", "1a", 0.7486, 0.2559, 0.7493], ["Si", "1a", 0.7486, 0.7565, 0.2494], ["Si", "1a", 0.7522, 0.7536, 0.7515], ["Si", "1a", 0.9999, 0.7548, 0.3681]], "relaxed_in": "r²SCAN", "starting_structure": "a calculated one from the Open Quantum Materials Database"}, "values": {"band_gap_eV": 1.02, "gap_type": "indirect", "valence_top_at": "Γ", "conduction_bottom_at": "zone-boundary point k = (0, 0, 0.5)", "least_direct_gap_eV": 1.11, "least_direct_gap_at": "Γ", "band_gap_with_spin_orbit_eV": 0.97}, "ground_state": {"method": "r²SCAN", "program": "dft", "energy_above_hull_meV_per_atom": 9, "band_gap_eV": 0.69, "magnetic_order": "none"}, "notes_on_the_results": {"notes": ["At their nearest, the two edges' k-points lie 0.28 Å⁻¹ apart.", "The gap with spin–orbit coupling is HSE06's, less the 0.05 eV that the coupling takes from the gap in r²SCAN on this structure."]}, "run_times": {"this_property": ["HSE06 single point with band energies (32 atoms, 18 k-points, bands at 7 k-points): 81 s on 32 vCPUs (AMD EPYC).", "r²SCAN+SOC single point with band energies (32 atoms, 24 k-points, with a search for the band edges over many further k-points): 4.6 min on 16 vCPUs (AMD EPYC).", "Together these used 1.9 vCPU-hours.", "Of these, the runs added for a study of the band edges with spin–orbit coupling (methods run: r²SCAN+SOC) used 74 vCPU-minutes.", "A calculation may also rest on runs that weren't added for it."]}}